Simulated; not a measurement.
{"formula": "LaAsO4", "space_group": "I4_1/a", "property": "point defect", "of": {"defect": "O vacancy"}, "method": {"name": "HSE06 supercell at one k-point, with the atoms held where r²SCAN left them after a search in PBEsol, and corrected for its size", "program": "VASP 6.6.1, with our DFT code for the band gap and the permittivities, and pydefect 0.10.1 for the correction", "known_error": "Seven anion vacancies' levels were 0.5 eV from measured ones on average."}, "notes": ["Charges from +2 to 0 were calculated, in a supercell of 60 atoms whose images lie 10.1 Å apart. There, at one mean-value k-point, away from Γ, VASP relaxed six defect structures with PBEsol, and then, with r²SCAN, the best at each charge that the defect held. A relaxation stops, often at its first step in the second functional, once it is predicted to gain under 4 meV more in the first or 8 meV in the second, and that gain is counted. One that runs out of steps may have up to 50 meV left. The size correction (after Kumagai and Oba) uses a static permittivity of 12.6 to 15.5 by axis.", "The remaining notes are on the crystal's structure and ground state.", "A real form can lie above another if it is made at high pressure or temperature. DFT can also misrank two forms, as r²SCAN puts rutile above anatase, and hcp Co above bcc.", "The gap in r²SCAN is typically 20 to 30% too narrow, by our tests."], "caution": "Some of these results are doubtful; see the notes after them.", "structure": {"origin_choice": 2, "cell": {"a": 5.189, "c": 11.881}, "sites": [["La", "4a", 0, 0.25, 0.125], ["As", "4b", 0, 0.25, 0.625], ["O", "16f", 0.129, 0.0061, 0.7014]], "relaxed_in": "r²SCAN", "starting_structure": "a calculated one from the Materials Project"}, "values": {"host_band_gap_eV": 6.28, "stable_charges": [2, 0], "further_charges_may_be_stable": true, "transition_levels": [{"charges": "+2/0", "above_valence_band_eV": 2.59, "below_conduction_band_eV": 3.69}]}, "ground_state": {"method": "r²SCAN", "program": "our DFT code", "energy_above_hull_meV_per_atom": 8, "magnetic_order": "none"}, "notes_on_the_results": {"notes": ["VASP then ran HSE06 on three of the defect's structures and on the perfect cell, with the atoms held. Those are the states that were stable in r²SCAN or might become so, and the hybrid hasn't tested any other charge. The valence-band top is the perfect cell's highest level, moved by r²SCAN's step from its k-point to the true top, and the gap of 6.3 eV is HSE06's by our DFT code.", "As the Fermi level rises through the gap, the defect's charge goes from +2 to 0. (+2/0) lies 2.59 eV above the valence-band top and 3.69 eV below the conduction-band bottom. It takes more than one electron at once (negative U), and there the charge +1 lies 0.62 eV higher. No negative state was found to be stable in the gap.", "Counting from the valence-band top, the study from r²SCAN's energies, in the same gap, has (+2/0) at 2.46 eV.", "At a charge of +2, its nearest As (at first 1.70 Å away) moves about 0.95 Å outwards. At a charge of 0, its nearest As (at first 1.70 Å away) moves about 0.15 Å inwards.", "Much of the conduction-band bottom lies on La, whose 4f levels r²SCAN misplaces, so the defect's levels are less sure than usual. No run was made at a negative charge, since the search stops where PBEsol shows no level of the defect's own for more electrons, so such a state isn't ruled out.", "HSE06 often makes so wide a gap too narrow, by a few tenths of an eV or, in the widest, by over 2 eV, so levels may lie further from one edge or both than is given, and one just inside the true gap may be missed.", "The remaining notes are on the crystal's structure and ground state.", "The crystal lies 8 meV per atom above another structure of this formula, one from the Materials Project in space group P2_1/c."]}, "run_times": {"this_property": ["Our DFT code, r²SCAN single point (12 atoms, 75 k-points): 8 s on 4 vCPUs (Intel Xeon).", "Our DFT code, HSE06 single point with band energies (12 atoms, 32 k-points, bands at 4 k-points): 36 s on 16 vCPUs (Intel Xeon).", "Our DFT code, r²SCAN single point with band energies (12 atoms, 128 k-points, bands at 4 k-points): 7 s on 4 vCPUs (Intel Xeon).", "Our DFT code, r²SCAN DFPT Γ-point phonons, permittivity and Born charges with their ground state (12 atoms, 75 k-points, further k-points of its own for the field's response): 13 s on 16 vCPUs (AMD EPYC).", "pydefect, finite-size charge corrections, 8 runs: 2 to 3 s each on 4 vCPUs, summing to 19 s.", "Its runs, timed or not, include those on the perfect crystal, and the semilocal search for the defect's structures."]}}